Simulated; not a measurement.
{"formula": "MoTe2", "space_group": "P6_3/mmc", "property": "core-level shift in X-ray photoemission", "of": {"line": "Mo 3d", "reference": "molybdenum, in space group 229"}, "method": {"name": "r²SCAN without spin–orbit coupling, with a core electron taken out of one atom in a supercell of 54 atoms, and the valence electrons relaxed (ΔSCF). Our own script subtracts the reference crystal's result", "program": "VASP 6.6.1, with our DFT code and pydefect 0.10.1 for a charged supercell's images", "known_error": "In our tests on 31 lines of mostly covalent crystals with a gap and no oxygen or halogen, it missed the measured shifts by 0.3 eV on average, usually too high, and by about 0.9 in diamond, AlN and ZnS, while in ionic oxides most shifts were about 1 eV too high."}, "notes": ["The hole leaves the supercell charged. The screening part includes a correction of +0.10 eV for its periodic images, with the electrons' permittivity of 8.7 to 18.8 that our DFT code gives in r²SCAN.", "Counted from the valence band's top, as the known error's measurements of such crystals are too, a shift tells as much of that top as of the atom's charge. Counted from the Fermi level, as most spectra are, the line would lie higher by up to that top's real distance from the conduction band. The top is r²SCAN's, whose error differs between kinds of state, so a small shift between two crystals with unlike tops may be the functional's.", "If the valence band's top is mainly of the p states of Te, spin–orbit coupling would raise it, and the shift with it, by tenths of an eV.", "A positive shift is a higher binding energy than the reference's. The initial-state part is from the level's depth in the ground state, and the screening part is positive where the hole is screened less well than in the reference. Satellites, vibrations and surfaces are left out.", "The level's depth is from the crystal's own cell, and the screening part from two runs of the supercell with the same settings, with the hole and without. There the hole's atom is a species of its own, and the others may have softer PAW files.", "The reference was calculated at its measured structure.", "The remaining notes are on the crystal's structure and ground state.", "Without spin–orbit coupling, a narrow gap in r²SCAN+rVV10 of a compound of Sb, Te, Hg or Tl can be too wide as well as too narrow."], "values": {"binding_energy_from_the_valence_band_top_eV": 227.66, "binding_energy_shift_eV": -0.24, "initial_state_part_eV": -0.2, "screening_part_eV": -0.04, "counted_from": "the valence band's top", "reference_counted_from": "the Fermi level"}, "structure": {"cell": {"a": 3.542, "c": 14.18}, "sites": [["Mo", "2c", "1/3", "2/3", 0.25], ["Te", "4f", "1/3", "2/3", 0.6234]], "relaxed_in": "r²SCAN+rVV10", "starting_structure": "a measured one from the Crystallography Open Database"}, "ground_state": {"method": "r²SCAN+rVV10", "program": "our DFT code", "energy_above_hull_meV_per_atom": 0, "magnetic_order": "none"}, "run_times": {"this_property": ["Our DFT code, r²SCAN DFPT permittivity and Born charges with their ground state (6 atoms, 300 k-points, 300-point k-mesh for the density and further k-points of its own for the field's response): 12 s on 16 vCPUs (AMD EPYC).", "pydefect, image-charge correction: 2 s on 4 vCPUs (AMD EPYC).", "Its runs, timed or not, include those on its reference."]}}